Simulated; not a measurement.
{"formula": "Sr3GeN3", "space_group": "R-3", "property": "Seebeck coefficient against doping and temperature", "of": {"carriers": "holes"}, "method": {"name": "Boltzmann equation at a constant relaxation time, on r²SCAN's bands with spin–orbit coupling", "program": "The DFT code and BoltzTraP2 26.3.1", "known_error": "In our tests on 18 doped crystals with gaps under 1 eV in r²SCAN, it missed 76 measured coefficients by 24 μV/K in the median, and nine in ten by under 100."}, "notes": ["BoltzTraP2 interpolated the bands from 221 k-points that symmetry leaves distinct, and misses further points near the edges by about 1 meV.", "The undoped values hang on the gap, and the coefficient above all on the assumption that electrons and holes have the same relaxation time. At 300 K they hold only for a perfect crystal, since a real one's defects can outnumber so few carriers.", "Each mass is that of one parabolic band with as many holes and the same conductivity or Seebeck coefficient. Those are of the holes alone, and count the undoped crystal's own among them.", "The values without an axis are for grains of all orientations side by side.", "While one sign of carrier conducts, the coefficient depends on how the relaxation time changes with energy, and not on its length. The second set of values has scattering in proportion to the density of states, which in doped crystals missed measurements by more, nearly always falling short, and sometimes had the wrong sign.", "The highest power factor is sought among the dopings of 10¹⁷ to 10²¹ per cm³ that give the coefficient the carriers' own sign, and leave the Fermi level within 0.5 eV of the gap.", "Doping only moves the Fermi level in the static crystal's bands, which is crude at 10²¹ per cm³. Phonon drag and polarons are left out, and whether the crystal can be so doped or so heated isn't calculated."], "caution": "Some of these results are doubtful; see the notes after them.", "structure": {"cell": {"a": 9.677, "c": 9.803}, "sites": [["Sr", "18f", 0.0504, 0.2801, 0.1723], ["Ge", "6c", 0, 0, 0.3698], ["N", "18f", 0.0408, 0.2051, 0.6927]], "relaxed_in": "r²SCAN", "starting_structure": "a calculated one from the Open Quantum Materials Database"}, "values": {"net_doping_per_cm3": [1e+18, 1e+19, 1e+20, 1e+21], "seebeck_coefficient_microvolt_per_K": {"300 K": [597, 400, 210, 64], "600 K": [67, 412, 288, 108], "900 K": [-35, 51, 288, 133]}, "seebeck_coefficient_with_scattering_by_density_of_states_microvolt_per_K": {"300 K": [537, 341, 156, 35], "600 K": [-246, 221, 234, 73], "900 K": [-217, -179, 172, 109]}, "seebeck_coefficient_by_axis_microvolt_per_K": {"a": {"300 K": [603, 407, 217, 73], "600 K": [-177, 330, 300, 124], "900 K": [-178, -112, 261, 151]}, "c": {"300 K": [594, 397, 207, 61], "600 K": [344, 453, 283, 100], "900 K": [165, 234, 302, 123]}}, "conductivity_over_relaxation_time_1e18_per_ohm_m_s": {"300 K": [0.026, 0.26, 2.5, 19], "600 K": [0.11, 0.24, 2.1, 17], "900 K": [0.76, 0.75, 1.8, 15]}, "conductivity_over_relaxation_time_by_axis_1e18_per_ohm_m_s": {"a": {"300 K": [0.011, 0.11, 1.1, 9.2], "600 K": [0.091, 0.12, 0.96, 8.5], "900 K": [0.67, 0.6, 0.96, 7.8]}, "c": {"300 K": [0.055, 0.55, 5.3, 40], "600 K": [0.16, 0.47, 4.3, 34], "900 K": [0.95, 1.1, 3.6, 28]}}, "undoped_seebeck_coefficient_microvolt_per_K": {"300 K": -11, "600 K": -33, "900 K": -45}, "undoped_seebeck_coefficient_with_scattering_by_density_of_states_microvolt_per_K": {"300 K": -472, "600 K": -296, "900 K": -221}, "undoped_seebeck_coefficient_by_axis_microvolt_per_K": {"a": {"300 K": -437, "600 K": -252, "900 K": -185}, "c": {"300 K": 541, "600 K": 272, "900 K": 156}}, "undoped_conductivity_over_relaxation_time_1e18_per_ohm_m_s": {"300 K": 0.0007, "600 K": 0.12, "900 K": 0.77}, "undoped_conductivity_over_relaxation_time_by_axis_1e18_per_ohm_m_s": {"a": {"300 K": 0.00059, "600 K": 0.1, "900 K": 0.68}, "c": {"300 K": 0.00091, "600 K": 0.14, "900 K": 0.95}}, "undoped_carriers_of_each_sign_per_cm3": {"300 K": 1.3e+16, "600 K": 2.3e+18, "900 K": 1.7e+19}, "fermi_level_below_the_valence_band_top_eV": {"300 K": [-0.12, -0.06, 0.01, 0.13], "600 K": [-0.24, -0.17, -0.05, 0.12], "900 K": [-0.27, -0.25, -0.13, 0.09]}, "conductivity_mass_in_electron_masses": {"300 K": [1.1, 1.1, 1.1, 1.4], "600 K": [1.3, 1.3, 1.4, 1.7], "900 K": [1.6, 1.6, 1.6, 1.9]}, "seebeck_mass_in_electron_masses": {"300 K": [2.2, 2.2, 2.3, 2.2], "600 K": [2.2, 2.2, 2.2, 2.0], "900 K": [2.0, 2.0, 1.9, 1.7]}, "highest_power_factor_over_relaxation_time_1e10_W_per_m_K2_s": {"300 K": 12, "600 K": 24, "900 K": 29}, "doping_at_that_power_factor_per_cm3": {"300 K": 2e+20, "600 K": 4e+20, "900 K": 6e+20}, "seebeck_coefficient_at_that_power_factor_microvolt_per_K": {"300 K": 146, "600 K": 171, "900 K": 180}, "gap_of_these_bands_eV": 0.43}, "ground_state": {"method": "r²SCAN", "program": "dft", "energy_above_hull_meV_per_atom": 0, "magnetic_order": "none"}, "notes_on_the_results": {"notes": ["The undoped crystal's own electrons and holes change the coefficient by 10 μV/K or more up to 10¹⁹ per cm³ at 600 K and up to 10²⁰ at 900 K, and the second set's often at heavier doping and lower temperature too. Those values, of which some even have their sign reversed, hang on the gap, and on giving electrons and holes the same relaxation time. r²SCAN usually makes a gap too narrow. HSE06 gives these bands a gap of 0.79 eV.", "The bands have a gap of 0.43 eV, against a gap of 0.43 eV without spin–orbit coupling.", "Within 0.3 eV of their top, the valence bands have maxima at a point near k = (0, 0, 0.6) (2 valleys). Here k is in the reciprocal axes of the conventional cell. Valleys with a barrier of under 15 meV between them count as one.", "The remaining notes are on the crystal's structure and ground state.", "In r²SCAN, a gap as narrow as this crystal's is often half the real one, or less."]}, "run_times": {"this_property": ["r²SCAN+SOC single point with band energies, 3 runs (14 atoms, 81 k-points): from 20 s (bands at 32 k-points) to 43 s (bands at 146 k-points) on 16 vCPUs, summing to 1.7 min.", "BoltzTraP2, band interpolation and Boltzmann transport (14 atoms, 5 bands, 221 irreducible k-points): 3 s on 4 vCPUs (AMD EPYC).", "BoltzTraP2, band interpolation and search for valleys (14 atoms, 5 bands, 221 irreducible k-points): 2 s on 4 vCPUs (AMD EPYC).", "Together these used 27 vCPU-minutes."]}}